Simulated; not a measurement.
{"material": "amorphous SiO₂/largely crystalline HfO₂ with an oxide layer of P, at 10.9×10¹⁴ cations/cm²", "family": "thinner and thicker dipole layers between amorphous silica and largely crystalline hafnia", "design": {"dopant": "P", "codopant": null, "share": 50, "cations": 12}, "added_cations_1e14_per_cm2": {"P": 10.88}, "method": "Learned potentials made this structure. NEP89 quenched the two films, and PET-MAD relaxed them, and then, with every mass set to 25 u, melted the middle of the stack at 5000 K, held it at 3200 K for 4.5 ps, cooled it to 1400 K in 9 ps and then to 100 K, and relaxed it. r²SCAN at 500 eV (PAW, Γ point, dipole correction) then relaxed it for up to 12 steps, towards 0.12 eV/Å. Atoms tagged 0 stayed where the potentials put them, and those tagged 2 moved as one body. The undoped stacks' and crystalline oxides' values were calculated beforehand in the DFT code, with the same PAW files. A threshold shift is the vacuum step of a blank, which is the same stack with a layer of HfO₂, less this stack's. In trials with P alone, at eight cations a cell, no chain of bonds joined the silica to the hafnia in 3 of 16 cells. The shift of such a cell is that of two separate faces with the oxide between them, and not of a bonded gate stack. The blank's layer has as many cations as this one. What HSE06 adds to the blank is taken from a blank with eight. No cell was tested for whether bonds still join the silica to the hafnia.", "check_against_measurements": "At this dose the method failed its check. With La, Al and Y, mean shifts from the blank were 0.37 V off, where predicting no shift gives 0.29, though the three came out in the measured order. From the stack with no layer, which wasn't the check's zero, they were 0.20 V off. The measured values were interpolated or scaled from other doses, and the other elements and quantities are unchecked at this one. No measured shift was compared for P.", "limits": "There is no silicon channel, gate metal or fixed charge, and the layer was put at the interface by hand. The potentials have no explicit long-range electrostatics. PET-MAD's energies favour large dipoles more than r²SCAN's do, so it probably exaggerates differences between layers. The slab's free faces can set its gap. The melt's height is fixed by an assumed volume for each oxide, which the added thickness mostly repeats.", "note": "This is one small glass. Its step scatters from glass to glass by 0.6 to 1.2 V, depending on the layer, so only the mean of many is a prediction. A state's shares are as the DFT code divides it among the atoms, and another division would give other shares.", "zero_of_the_shifts": "The blank only adds HfO₂ to HfO₂, which should shift nothing, yet its vacuum step lies 0.41 ± 0.05 V from that of the stack with no layer, for an unknown cause. So the zero of these shifts is unsure by about that much, and those from the blank were mostly more negative than the measured ones.", "threshold_shift_of_all_cells_V": {"mean": -1.039, "standard_error": 0.156, "cells": 119, "mean_from_the_stack_with_no_layer": -0.634}, "r2SCAN": {"vacuum_step_hafnia_less_silica_eV": 2.551, "slab_gap_eV": 1.498, "highest_filled_state_shares": {"O": 0.96, "Si": 0.0, "Hf": 0.04, "P": 0.0}, "lowest_empty_state_shares": {"O": 0.71, "Si": 0.29, "Hf": 0.0, "P": 0.01}, "threshold_shift_V": -3.988, "largest_force_left_eV_per_angstrom": 1.516, "dopants": {"P": {"effective_coordination_number": 3.81, "oxygen_bond_angstrom": 1.532, "share_of_its_oxygens_on_Si": 0.14, "share_of_its_oxygens_on_Hf": 0.67}}, "Si_O_Si_bridges": 45, "oxygens_on_one_Si": 6, "O_O_bonds": 0}, "structure_from_the_learned_potentials": {"cell_angstrom": [10.5, 10.5, 32.0], "elements": "O O O O Si O Si O O O O O Si O O Si Si Si O Si Si O O O Si O Si O O Si O O O Si O O O O O Si Si O O Si O O O O O Si Si O O O O O O Si Si O Si O O O Si Si O O Si O O Si O Hf Hf O O O O O O O O O O O O Hf O O Hf Hf O O O Hf Hf O O Hf O Hf Hf O Hf Hf Hf Hf O O Hf O Hf O O O O O O O O O O Hf O O O O Hf Hf Hf Hf O O O O Hf O Hf O O Hf O O P O O O O P O O P P P O P O O O O O O P O O O P P O O O O O P P O O O O O O O O O P", "tags": "010011110010000101000110111100010010000011101100100010111111000110101101212112222211122112221222111211121121112222121111211121222112122222212111111111111111111111111111111111111111111111", "positions_angstrom": [[7.958, 3.794, 7.524], [6.246, 8.716, 9.922], [5.118, 6.359, 5.224], [9.864, 5.05, 5.973], [2.899, 9.714, 9.404], [0.82, 2.803, 9.681], [3.345, 4.079, 11.009], [7.303, 9.907, 12.059], [9.252, 0.925, 7.675], [0.346, 1.408, 5.542], [4.845, 3.95, 11.519], [6.62, 9.999, 7.538], [1.799, 3.466, 8.486], [5.679, 4.941, 7.313], [5.818, 0.955, 5.365], [10.3, 7.649, 11.959], [1.825, 1.175, 6.22], [6.261, 8.821, 11.533], [1.164, 7.209, 6.431], [4.845, 2.131, 5.916], [5.746, 4.946, 5.68], [6.435, 3.569, 9.58], [6.817, 2.153, 11.784], [1.703, 10.051, 6.225], [1.025, 1.277, 10.231], [4.9, 9.399, 12.161], [7.729, 6.331, 11.562], [7.333, 4.788, 11.73], [5.318, 7.782, 7.554], [0.31, 5.913, 7.005], [3.46, 8.271, 5.879], [2.454, 3.302, 12.179], [8.858, 8.914, 8.704], [5.643, 9.071, 8.487], [2.811, 8.783, 10.751], [2.117, 8.838, 8.304], [7.311, 4.863, 5.215], [4.976, 3.59, 5.164], [1.847, 2.175, 7.508], [2.095, 8.552, 6.706], [9.281, 7.446, 9.255], [10.266, 9.191, 12.37], [8.126, 0.738, 10.042], [9.296, 1.217, 6.046], [9.037, 6.769, 12.429], [3.115, 3.802, 9.436], [4.357, 10.012, 8.805], [9.771, 6.56, 8.03], [8.07, 6.657, 9.998], [6.4, 3.652, 7.997], [5.002, 7.804, 5.954], [8.697, 2.614, 5.47], [10.475, 7.558, 10.36], [8.28, 0.032, 5.496], [0.068, 0.112, 9.663], [9.047, 1.066, 12.664], [2.786, 5.631, 11.265], [9.114, 0.009, 8.978], [7.807, 0.882, 11.634], [3.475, 7.366, 12.89], [6.719, 10.214, 5.901], [3.318, 1.574, 5.642], [5.481, 2.404, 7.426], [0.92, 1.136, 11.832], [10.443, 0.265, 12.774], [8.514, 4.124, 6.027], [2.481, 0.721, 9.797], [6.064, 8.851, 5.276], [6.399, 3.593, 11.181], [6.533, 7.316, 12.05], [1.253, 4.799, 7.737], [3.412, 8.89, 12.235], [6.272, 2.449, 25.013], [6.744, 0.561, 19.732], [7.737, 2.446, 26.405], [10.052, 3.247, 18.65], [7.979, 7.197, 20.214], [1.019, 5.949, 25.016], [1.019, 9.453, 25.012], [1.022, 2.452, 25.022], [8.995, 9.462, 24.815], [3.783, 7.703, 26.771], [4.942, 0.646, 23.211], [10.304, 1.253, 23.073], [4.072, 9.446, 18.076], [6.589, 4.194, 26.835], [3.746, 9.463, 24.816], [0.84, 2.785, 22.108], [7.825, 9.414, 22.457], [3.781, 4.201, 26.782], [5.159, 7.697, 25.306], [7.742, 5.946, 26.404], [4.347, 6.865, 20.358], [1.344, 7.702, 26.824], [8.997, 2.45, 24.823], [5.153, 0.699, 25.305], [7.674, 6.06, 18.649], [2.793, 9.05, 21.67], [5.99, 1.019, 15.319], [10.403, 0.702, 25.307], [2.231, 0.998, 22.212], [4.398, 0.187, 16.651], [5.852, 9.48, 22.615], [6.594, 7.697, 26.831], [0.571, 5.962, 22.349], [3.71, 8.71, 19.791], [7.742, 9.45, 26.401], [4.307, 2.478, 22.536], [0.005, 4.209, 23.193], [2.483, 0.118, 19.892], [2.491, 5.949, 26.401], [6.269, 9.448, 25.016], [2.49, 2.45, 26.41], [9.029, 4.201, 26.779], [8.549, 10.399, 20.328], [1.337, 0.699, 26.834], [8.355, 4.567, 19.894], [2.669, 3.478, 22.47], [0.779, 4.543, 20.787], [5.363, 9.654, 20.686], [9.028, 0.698, 26.78], [9.992, 7.571, 22.842], [5.173, 4.14, 23.232], [4.257, 5.887, 22.652], [6.586, 0.699, 26.83], [6.796, 1.401, 21.623], [3.779, 0.702, 26.778], [1.341, 4.203, 26.836], [10.406, 7.702, 25.303], [8.625, 0.832, 22.126], [9.25, 8.438, 21.068], [10.405, 4.198, 25.31], [5.214, 7.625, 23.068], [8.996, 5.952, 24.819], [9.033, 7.703, 26.772], [3.749, 5.947, 24.819], [2.49, 9.454, 26.4], [3.746, 2.454, 24.824], [5.154, 4.195, 25.31], [0.437, 9.91, 21.295], [6.27, 5.945, 25.019], [1.278, 4.345, 18.844], [2.437, 6.362, 22.463], [0.379, 7.116, 20.617], [0.622, 3.106, 15.907], [7.963, 4.632, 17.137], [2.645, 5.21, 13.761], [3.264, 5.05, 18.908], [7.689, 7.572, 17.091], [2.598, 3.54, 13.741], [6.832, 9.306, 18.589], [2.534, 9.794, 13.193], [7.052, 1.074, 16.386], [3.115, 1.567, 19.476], [8.897, 3.154, 19.646], [1.193, 3.258, 14.339], [0.589, 7.451, 19.101], [3.479, 1.52, 18.014], [1.48, 4.022, 16.771], [2.037, 7.884, 18.935], [0.59, 0.214, 14.262], [5.76, 9.049, 16.286], [8.088, 2.205, 16.322], [1.814, 9.791, 14.632], [1.473, 8.449, 15.093], [0.332, 6.125, 18.351], [2.814, 0.101, 15.468], [1.886, 10.24, 21.449], [8.197, 3.812, 15.879], [0.477, 1.724, 16.314], [5.726, 5.586, 18.739], [6.156, 1.126, 17.672], [4.761, 4.614, 20.911], [7.777, 2.259, 19.157], [2.467, 6.252, 12.643], [7.021, 8.936, 17.13], [9.452, 2.509, 20.973], [1.971, 2.52, 19.777], [10.03, 8.506, 18.917], [3.748, 2.969, 14.405], [7.404, 4.055, 14.687], [7.907, 10.226, 16.517], [1.064, 6.824, 12.642], [4.326, 1.8, 20.387], [9.762, 3.886, 15.61], [4.51, 5.462, 19.672]]}, "structure_after_r2SCAN": {"cell_angstrom": [10.5, 10.5, 32.0], "elements": "O O O O Si O Si O O O O O Si O O Si Si Si O Si Si O O O Si O Si O O Si O O O Si O O O O O Si Si O O Si O O O O O Si Si O O O O O O Si Si O Si O O O Si Si O O Si O O Si O Hf Hf O O O O O O O O O O O O Hf O O Hf Hf O O O Hf Hf O O Hf O Hf Hf O Hf Hf Hf Hf O O Hf O Hf O O O O O O O O O O Hf O O O O Hf Hf Hf Hf O O O O Hf O Hf O O Hf O O P O O O O P O O P P P O P O O O O O O P O O O P P O O O O O P P O O O O O O O O O P", "tags": "010011110010000101000110111100010010000011101100100010111111000110101101212112222211122112221222111211121121112222121111211121222112122222212111111111111111111111111111111111111111111111", "positions_angstrom": [[7.958, 3.794, 7.524], [6.243, 8.709, 9.909], [5.118, 6.359, 5.224], [9.864, 5.05, 5.973], [2.888, 9.744, 9.401], [0.799, 2.83, 9.65], [3.383, 4.227, 10.981], [7.371, 9.877, 11.998], [9.252, 0.925, 7.675], [0.346, 1.408, 5.542], [4.86, 3.964, 11.507], [6.62, 9.999, 7.538], [1.799, 3.466, 8.486], [5.679, 4.941, 7.313], [5.818, 0.955, 5.365], [10.366, 7.714, 11.938], [1.825, 1.175, 6.22], [6.253, 8.836, 11.525], [1.164, 7.209, 6.431], [4.845, 2.131, 5.916], [5.746, 4.946, 5.68], [6.424, 3.582, 9.569], [6.773, 2.142, 11.731], [1.703, 10.051, 6.225], [1.011, 1.316, 10.229], [4.932, 9.573, 12.094], [7.744, 6.359, 11.696], [7.386, 4.783, 11.69], [5.318, 7.782, 7.554], [0.31, 5.913, 7.005], [3.46, 8.271, 5.879], [2.389, 3.531, 12.107], [8.858, 8.914, 8.704], [5.643, 9.071, 8.487], [2.805, 8.893, 10.782], [2.117, 8.838, 8.304], [7.311, 4.863, 5.215], [4.976, 3.59, 5.164], [1.847, 2.175, 7.508], [2.095, 8.552, 6.706], [9.286, 7.44, 9.284], [10.358, 9.269, 12.294], [8.034, 0.747, 9.958], [9.296, 1.217, 6.046], [9.088, 6.896, 12.449], [3.096, 3.871, 9.43], [4.357, 10.012, 8.805], [9.771, 6.56, 8.03], [8.11, 6.684, 10.094], [6.4, 3.652, 7.997], [5.002, 7.804, 5.954], [8.697, 2.614, 5.47], [10.526, 7.577, 10.332], [8.28, 0.032, 5.496], [0.016, 0.158, 9.709], [9.043, 1.131, 12.515], [2.996, 5.844, 11.209], [9.089, 0.008, 8.979], [7.771, 0.881, 11.563], [3.544, 7.59, 12.928], [6.719, 10.214, 5.901], [3.318, 1.574, 5.642], [5.481, 2.404, 7.426], [0.946, 1.243, 11.827], [10.43, 0.346, 12.726], [8.514, 4.124, 6.027], [2.448, 0.757, 9.734], [6.064, 8.851, 5.276], [6.416, 3.615, 11.173], [6.482, 7.333, 12.038], [1.253, 4.799, 7.737], [3.436, 9.106, 12.258], [6.018, 3.766, 24.43], [6.464, 2.127, 19.282], [7.482, 3.764, 25.823], [9.808, 4.738, 18.16], [7.741, 8.816, 19.718], [0.764, 7.267, 24.434], [0.765, 10.771, 24.43], [0.767, 3.77, 24.44], [8.74, 10.78, 24.232], [3.529, 9.02, 26.189], [4.754, 1.986, 22.628], [10.055, 2.649, 22.388], [4.048, 10.988, 17.707], [6.335, 5.512, 26.252], [3.492, 10.781, 24.234], [0.708, 4.217, 21.509], [7.531, 11.038, 22.015], [3.527, 5.518, 26.2], [4.905, 9.015, 24.724], [7.487, 7.264, 25.822], [4.072, 8.245, 19.797], [1.09, 9.019, 26.242], [8.743, 3.768, 24.241], [4.899, 2.017, 24.722], [7.487, 7.675, 18.181], [2.68, 10.529, 21.187], [5.788, 2.504, 14.772], [10.149, 2.02, 24.725], [2.031, 2.436, 21.649], [4.158, 1.577, 16.122], [5.591, 10.764, 22.138], [6.34, 9.015, 26.248], [0.283, 7.399, 21.805], [3.548, 10.136, 19.323], [7.487, 10.768, 25.819], [4.246, 3.838, 21.912], [-0.157, 5.587, 22.612], [2.248, 1.522, 19.337], [2.237, 7.267, 25.819], [6.014, 10.766, 24.434], [2.236, 3.768, 25.828], [8.774, 5.519, 26.196], [8.252, 12.07, 19.992], [1.083, 2.017, 26.251], [8.14, 6.145, 19.338], [2.575, 4.937, 21.811], [0.623, 5.993, 20.214], [5.207, 11.079, 20.2], [8.774, 2.016, 26.197], [9.712, 9.027, 22.329], [4.991, 5.497, 22.658], [3.915, 7.163, 22.085], [6.332, 2.017, 26.248], [6.393, 3.161, 21.072], [3.525, 2.02, 26.196], [1.086, 5.521, 26.254], [10.152, 9.02, 24.72], [8.227, 2.563, 21.802], [9.003, 10.049, 20.664], [10.151, 5.516, 24.728], [4.949, 8.886, 22.484], [8.742, 7.27, 24.236], [8.779, 9.021, 26.19], [3.494, 7.265, 24.236], [2.236, 10.772, 25.818], [3.492, 3.772, 24.242], [4.899, 5.513, 24.727], [0.296, 11.253, 20.74], [6.016, 7.263, 24.437], [1.077, 5.807, 18.326], [2.127, 7.831, 21.902], [0.036, 8.573, 20.09], [0.189, 4.224, 15.573], [7.831, 6.232, 16.57], [2.912, 5.394, 13.674], [3.103, 6.434, 18.289], [7.56, 9.135, 16.557], [2.322, 3.841, 13.656], [6.754, 10.876, 18.098], [2.558, 10.054, 13.163], [6.776, 2.583, 15.897], [2.86, 2.948, 18.871], [8.636, 4.697, 19.15], [0.818, 4.053, 13.974], [0.351, 8.93, 18.607], [3.122, 2.901, 17.384], [1.198, 5.075, 16.294], [1.809, 9.367, 18.508], [0.472, 0.342, 14.237], [5.604, 10.54, 15.802], [7.708, 3.801, 15.866], [1.805, 10.063, 14.627], [1.6, 8.688, 15.07], [0.169, 7.587, 17.843], [2.624, 0.561, 15.382], [1.713, 11.659, 20.912], [7.975, 5.332, 15.386], [-0.122, 2.887, 15.979], [5.548, 7.133, 18.169], [5.87, 2.608, 17.158], [4.619, 5.991, 20.278], [7.504, 3.827, 18.635], [2.607, 6.452, 12.587], [6.875, 10.486, 16.65], [9.136, 4.116, 20.51], [1.745, 3.921, 19.222], [9.808, 9.971, 18.331], [3.159, 2.984, 14.516], [7.243, 5.595, 14.148], [7.704, 11.797, 15.994], [1.152, 6.882, 12.594], [4.122, 3.174, 19.707], [9.532, 5.161, 15.085], [4.33, 6.876, 19.086]]}, "run_times": ["melt and quench of 2 cells with the learned potential PET-MAD, 64 runs (186 atoms): 3,452 to 8,199 s each on 4 vCPUs (AMD EPYC, Intel Xeon).", "r²SCAN relaxation, 126 runs (186 atoms): 158 to 898 s each on 16 vCPUs (AMD EPYC, Intel Xeon).", "HSE06 single point, 4 runs (186 atoms): 742 to 1,096 s each on 16 vCPUs (AMD EPYC)."]}